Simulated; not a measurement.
{"material": "amorphous In₆₃Sn₃₇ oxide", "nominal_atomic_percent": {"In": 23.46, "O": 62.76, "Sn": 13.78}, "how_its_cells_were_made": "The learned potential PET-MAD-S 1.6 cooled 6 melts of about 102 atoms (starting temperature 3400 to 4000 K) at 75 to 89 K/ps, with its pressure corrected to DFT's, to 45% of their starting temperature, and then to 300 K in a few ps. VASP, in r²SCAN+rVV10 without spin, then relaxed each glass's atoms and volume at 0 K. Springs kept the hot anions from pairing. So fast a quench leaves more disorder than a real glass has, and the composition may really crystallise or unmix.", "cell": "Number 4 of 6. One cell's values scatter about the glass's.", "atoms_in_the_cell": {"In": 24, "O": 64, "Sn": 14}, "structure": {"method": "A learned potential's quench, last relaxed in r²SCAN+rVV10 by our DFT code.", "cubic_cell_side_angstrom": 10.939, "positions_angstrom": {"In": [[0.87, 0.5, 2.48], [7.53, 8.53, 10.33], [10.71, 8.83, 8.34], [10.91, 10.21, 5.47], [0.21, 6.49, 4.1], [9.21, 5.54, 9.6], [6.8, 3.39, 2.91], [10.1, 0.25, 10.43], [4.93, 4.35, 10.44], [1.35, 5.72, 9.5], [6.68, 1.25, 10.69], [1.83, 2.84, 10.6], [9.67, 2.49, 8.4], [4.64, 1.06, 5.09], [5.75, 6.47, 2.18], [0.59, 8.4, 0.89], [2.41, 5.44, 1.69], [3.92, 3.88, 7.55], [9.33, 2.25, 4.55], [10.48, 5.16, 6.86], [1.81, 1.16, 7.46], [8.75, 9.81, 2.7], [3.98, 5.43, 4.6], [2.72, 10.72, 10.66]], "O": [[6.51, 5.35, 6.61], [10.61, 6.71, 8.46], [4.79, 0.4, 0.85], [3.06, 1.91, 3.85], [4.28, 10.03, 4.14], [5.67, 1.61, 3.26], [2.5, 7.19, 8.57], [4.58, 8.37, 6.78], [9.41, 9.66, 6.79], [3.38, 3.61, 1.0], [10.89, 2.04, 0.33], [5.0, 4.54, 3.03], [10.36, 10.28, 1.42], [6.22, 10.54, 6.16], [7.57, 5.5, 2.98], [9.49, 0.19, 4.14], [6.8, 9.42, 3.35], [4.47, 8.2, 2.29], [3.77, 5.71, 6.58], [10.65, 3.56, 5.52], [1.17, 9.85, 3.82], [2.7, 1.41, 9.36], [1.51, 7.24, 2.59], [3.63, 0.33, 6.82], [5.45, 8.69, 10.87], [0.31, 2.43, 3.1], [7.68, 3.65, 5.0], [6.55, 9.02, 8.35], [0.06, 4.15, 8.79], [8.59, 4.21, 7.87], [10.9, 0.87, 8.44], [0.86, 4.57, 0.51], [0.85, 1.13, 5.58], [0.75, 9.68, 10.06], [2.13, 4.71, 3.77], [8.83, 4.69, 0.5], [5.7, 6.84, 4.29], [3.12, 7.49, 4.7], [10.32, 5.18, 2.7], [7.23, 7.81, 6.01], [9.68, 7.89, 3.01], [6.23, 0.54, 8.74], [5.94, 2.93, 0.81], [3.6, 9.47, 9.27], [7.36, 7.44, 1.21], [2.98, 4.31, 9.4], [8.23, 1.62, 6.93], [4.4, 6.03, 0.66], [7.77, 6.86, 9.07], [8.67, 2.59, 2.51], [9.93, 7.25, 0.16], [5.72, 3.49, 8.68], [1.25, 9.08, 6.81], [5.08, 6.34, 9.09], [1.07, 6.28, 5.97], [8.91, 9.79, 9.32], [9.42, 6.21, 5.37], [7.44, 10.37, 0.88], [2.12, 7.03, 0.09], [5.18, 2.84, 6.1], [2.28, 3.08, 6.61], [2.35, 1.29, 1.22], [2.27, 9.62, 1.45], [8.55, 1.64, 9.96]], "Sn": [[7.84, 10.61, 7.61], [10.21, 3.5, 1.54], [2.59, 7.47, 6.63], [3.9, 7.57, 10.13], [5.65, 9.71, 1.68], [1.51, 2.95, 4.73], [5.73, 8.82, 5.01], [6.3, 7.06, 7.7], [4.87, 10.18, 7.89], [9.0, 6.41, 1.76], [4.1, 2.07, 2.04], [6.93, 3.34, 6.97], [7.53, 5.96, 4.98], [2.79, 8.81, 3.25]]}}, "density": {"method": "The volume that VASP's r²SCAN+rVV10 gave after the learned potential's quench.", "known_error": "It was 4% from the measured density (root mean square) in 45 oxide glasses and dense films.", "g_per_cm3": 6.9}, "thermal_conductivity": {"method": "Calculated by the harmonic theory of Allen and Feldman, in r²SCAN+rVV10 without spin, by our plane-wave PAW DFT code. That relaxed the cell's atoms again at its volume, to 0.003 eV/Å, and found its force constants by perturbation theory, at 500 eV and Γ. They were interpolated to 4×4×4 wavevectors, with the long-ranged forces of the Born charges. A mode's diffusivity sums its couplings to the others by the heat flux, and we gave that sum's delta function a Gaussian's standard deviation of 1 meV, which is four spacings of the lower half of the modes. The modes have Bose–Einstein statistics, and the structure is frozen at every temperature. Anharmonicity, the long free paths of sound waves, any electrons' heat and a film's interfaces are left out.", "known_error": "It usually reads low, and it failed its check on films. For about 55 bulk oxide glasses at room temperature, it gave a median 0.8 of the measured value, and 0.65 to 1.1 for eight in ten. About a quarter of those were measured as diffusivities, which we multiplied by our own heat capacities. For 19 oxide and nitride films the median was 0.8 too, but that range was 0.5 to 1.6, and it predicted the changes between one laboratory's films no better than assuming none. In–Zn and In–Ga–Zn oxides read 0.45 to 0.75, and no oxide of Hf or Zr could be checked. Other temperatures are nearly unchecked, and the cold values can be much lower still, as Si₃N₄'s was at 100 K.", "at_300_k_w_per_m_k": 0.853, "along_x_y_and_z_at_300_k_w_per_m_k": [0.866, 0.82, 0.874], "by_temperature_w_per_m_k": {"100 K": 0.464, "150 K": 0.618, "200 K": 0.726, "250 K": 0.801, "300 K": 0.853, "400 K": 0.916, "500 K": 0.95, "600 K": 0.97}}, "dielectric_response": {"method": "Perturbation theory in r²SCAN+rVV10 by our DFT code, on a shifted 2×2×2 mesh, with the ions' part from the harmonic modes at Γ. One soft mode can dominate that part in a cell.", "known_error": "These weren't themselves checked against measurements. In 356 oxide cells both constants were a median 2% above those of a method in VASP, whose static constant erred by about 25% against measured oxides. That one was 1.6 to 1.8 times too high for five of nine films with much La or Zr, and only 0.4 to 0.6 of the four highest measured constants, those of Nb₂O₅, SrTa₂O₆, LaLuO₃ and a bismuth borate.", "electronic_dielectric_constant": 4.47, "static_dielectric_constant": 17.4, "mean_born_charges_e": {"In": 3.31, "O": -2.14, "Sn": 4.12}}, "run_times": ["r²SCAN+rVV10 relaxation, perturbation theory with a field and Allen–Feldman sums in our DFT code (102 atoms): 755 s on 16 vCPUs (AMD EPYC)."]}